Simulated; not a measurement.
{"material": "amorphous As₃₂Ge₁₈S₅₀", "nominal_atomic_percent": {"As": 32.0, "Ge": 18.0, "S": 50.0}, "how_its_cells_were_made": "A learned potential (a NEP) cooled 6 melts of about 100 atoms (starting temperature 1200 K) at 0.7 K/ps, under 0.3 GPa, and another, PET-MAD, annealed them. VASP, in r²SCAN+rVV10 without spin, then relaxed each glass's atoms and volume at 0 K. The melts were cooled under a load, which was chosen to bring six trial glasses near their measured densities. So fast a quench leaves more disorder than a real glass has, and the composition may really crystallise or unmix.", "cell": "Number 4 of 6. One cell's values scatter about the glass's.", "atoms_in_the_cell": {"As": 32, "Ge": 18, "S": 50}, "structure": {"method": "A learned potential's quench, last relaxed in r²SCAN+rVV10 by our DFT code.", "cubic_cell_side_angstrom": 13.799, "positions_angstrom": {"As": [[13.05, 0.17, 4.8], [10.94, 6.96, 10.54], [12.69, 1.23, 7.03], [0.97, 2.59, 6.62], [3.73, 13.57, 11.94], [3.56, 13.19, 1.99], [8.0, 12.17, 8.12], [11.72, 11.0, 6.22], [9.63, 0.03, 7.26], [0.28, 8.94, 3.63], [1.9, 13.06, 10.32], [8.04, 2.48, 0.34], [2.27, 12.64, 13.74], [4.62, 1.51, 1.25], [9.64, 13.17, 13.02], [5.24, 11.5, 1.36], [5.1, 11.54, 11.85], [3.37, 13.14, 8.23], [6.44, 0.16, 7.37], [8.43, 0.24, 1.21], [6.44, 0.71, 13.61], [12.12, 13.77, 13.18], [0.46, 3.66, 9.59], [3.6, 10.53, 13.59], [4.54, 10.53, 3.52], [12.04, 8.8, 5.13], [0.17, 12.03, 6.14], [9.18, 0.04, 4.81], [2.54, 1.06, 5.47], [10.43, 8.83, 8.95], [11.15, 12.46, 4.31], [12.18, 11.04, 1.59]], "Ge": [[11.97, 4.11, 3.96], [8.56, 2.32, 11.76], [9.19, 5.58, 6.2], [7.61, 7.46, 7.87], [11.91, 3.2, 12.04], [7.73, 11.86, 4.64], [3.83, 10.39, 10.12], [2.42, 5.95, 3.33], [7.48, 8.92, 2.49], [1.48, 7.62, 6.39], [6.62, 6.57, 13.7], [8.61, 5.54, 2.87], [1.07, 7.07, 1.05], [11.1, 10.1, 12.18], [4.24, 3.14, 4.14], [6.06, 4.95, 11.26], [0.25, 6.05, 11.72], [4.23, 7.04, 8.78]], "S": [[2.84, 7.85, 2.18], [8.2, 8.83, 9.53], [1.82, 4.6, 11.13], [10.46, 4.44, 2.3], [8.3, 5.33, 8.22], [2.2, 6.39, 8.12], [5.52, 7.85, 7.16], [12.96, 7.87, 1.91], [7.99, 10.65, 6.5], [6.79, 5.24, 1.65], [4.25, 2.39, 6.23], [4.29, 8.26, 10.63], [1.96, 2.32, 8.65], [12.09, 13.33, 1.56], [9.22, 11.0, 13.08], [5.87, 2.06, 3.06], [8.94, 7.79, 6.09], [11.26, 10.61, 10.03], [13.47, 13.18, 8.07], [13.19, 8.26, 7.02], [5.04, 5.03, 9.29], [6.73, 8.76, 0.34], [1.66, 10.85, 10.48], [5.12, 0.37, 9.22], [1.39, 4.92, 1.61], [8.86, 0.15, 11.09], [4.4, 5.35, 4.1], [11.25, 4.79, 6.02], [12.93, 10.91, 13.17], [5.86, 8.71, 3.96], [4.18, 11.05, 8.03], [12.52, 5.11, 13.03], [2.73, 9.12, 5.64], [10.76, 7.96, 12.56], [8.12, 1.59, 7.96], [1.27, 7.71, 12.75], [4.73, 5.62, 12.94], [13.38, 2.0, 10.91], [10.11, 3.57, 10.77], [7.8, 4.64, 4.74], [2.27, 2.31, 3.51], [6.59, 2.81, 10.82], [8.51, 10.9, 2.75], [11.48, 2.05, 0.08], [9.3, 7.64, 2.73], [13.13, 7.03, 9.95], [0.33, 11.06, 2.7], [0.79, 6.05, 4.84], [7.86, 6.12, 11.9], [5.55, 12.33, 4.55]]}}, "density": {"method": "The volume that VASP's r²SCAN+rVV10 gave after the learned potential's quench.", "known_error": "It was about 4% under the measured density in 32 chalcogenide glasses and films.", "g_per_cm3": 3.35}, "thermal_conductivity": {"method": "Calculated by the harmonic theory of Allen and Feldman, in r²SCAN+rVV10 without spin, by our plane-wave PAW DFT code. That relaxed the cell's atoms again at its volume, to 0.003 eV/Å, and found its force constants by perturbation theory, at 300 eV and Γ. They were interpolated to 4×4×4 wavevectors, with the long-ranged forces of the Born charges. A mode's diffusivity sums its couplings to the others by the heat flux, and we gave that sum's delta function a Gaussian's standard deviation of 0.58 meV, which is four spacings of the lower half of the modes. The modes have Bose–Einstein statistics, and the structure is frozen at every temperature. Anharmonicity, the long free paths of sound waves, any electrons' heat and a film's interfaces are left out.", "known_error": "It usually reads low, and it failed its check on changes. For about 35 chalcogenide glasses and films at room temperature, it gave a median of about 0.75 of the measured value, and 0.6 to 1.15 for eight in ten. Most bulk selenides read about 0.7, as did Ge₂Sb₂Te₅, the best-measured film, while one laboratory's films and two Te-rich glasses mostly read high. It followed the changes among bulk Ge–Ga–Se glasses, but among like tellurides it did worse than assuming none. Other temperatures are unchecked, and many such glasses soften or crystallise below 600 K.", "at_300_k_w_per_m_k": 0.185, "along_x_y_and_z_at_300_k_w_per_m_k": [0.153, 0.183, 0.217], "by_temperature_w_per_m_k": {"100 K": 0.153, "150 K": 0.168, "200 K": 0.177, "250 K": 0.182, "300 K": 0.185, "400 K": 0.188, "500 K": 0.189, "600 K": 0.19}}, "dielectric_response": {"method": "Perturbation theory in r²SCAN+rVV10 by our DFT code, on one shifted k-point, with the ions' part from the harmonic modes at Γ. One soft mode can dominate that part in a cell.", "known_error": "These weren't checked against measurements, and defect levels in a quenched cell's gap can inflate them. In 99 chalcogenide cells the electronic constant was a median 6% above that of a method in VASP, and the static one 9%.", "electronic_dielectric_constant": 6.32, "static_dielectric_constant": 9.97, "mean_born_charges_e": {"As": 0.74, "Ge": 2.65, "S": -1.43}}, "run_times": ["r²SCAN+rVV10 relaxation, perturbation theory with a field and Allen–Feldman sums in our DFT code (100 atoms): 795 s on 16 vCPUs (AMD EPYC)."]}